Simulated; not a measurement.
{"series": "Binding of C₂O₄²⁻, to give M(I) with 2 × oxalate, at a net charge of −3", "what_changes": "the element M", "about": "These values are gathered from the members' own records, and the series may have further members that aren't given here. A pair of members is compared in the methods that have both. The methods disagree on it if two put it in opposite orders, each by more than any stated margin, and it's otherwise too close to tell if one is within that margin. Signs are counted likewise. A percentage is null where the mean size is within the margin. Agreement between methods doesn't show that they're right.", "quantities": [{"quantity": "log₁₀ K of binding, with 12 outer waters", "methods_and_checks": ["Single points in def2-TZVPD and SMD water, with any CCSD(T) in a local approximation (DLPNO) and near its basis limit, on B3LYP-D4's structures and vibrations of the lowest forms that a learned potential proposed, at 25 °C. Any CCSD(T) has ωB97M-V's outer waters. All methods share their arrangements, which scatter by about 6 kJ/mol a solute, so small differences between members may be chance. Against 553 binding constants that were measured, or follow from measured constants, ωB97M-V's values with 12 outer waters were 2.5 powers of ten off on average (50% of their mean size), with a mean error of +1.8. The other methods' average misses were: PBE0-D3(BJ) 3.3, r²SCAN-D4 2.9, CCSD(T) 2.5 (on 131). Between like-charged cases that differ only in the ion or the ligand, the 2741 changes were off by 67% of their measured mean size, and 92% of the 1754 of a power of ten or more had the right sign. Within one oxidation state, the 2708 changes were off by 67% of their measured mean size, and 92% of the 1736 of a power of ten or more had the right sign. The check of ωB97M-V, whose marks were 2 powers of ten, 50% and 85%, was missed."], "members": [{"member": "Cu", "note": "[Cu(C₂O₄)(H₂O)]⁻ + C₂O₄²⁻ ⇌ [Cu(C₂O₄)₂]³⁻ + H₂O.", "ωB97M-V": 0.2, "PBE0-D3(BJ)": -0.2, "r²SCAN-D4": 0.0}, {"member": "Ag", "note": "[Ag(C₂O₄)(H₂O)₂]⁻ + C₂O₄²⁻ ⇌ [Ag(C₂O₄)₂(H₂O)]³⁻ + H₂O.", "ωB97M-V": -1.7, "PBE0-D3(BJ)": -1.3, "r²SCAN-D4": -1.6}], "agreement": {"margin": 0.5, "all methods": {"on_each_member's_sign": {"agree": 1, "disagree": 0, "too_close_to_tell": 1}, "on_each_pair's_order": {"agree": 1, "disagree": 0}}, "PBE0-D3(BJ) against ωB97M-V": {"on_each_member's_sign": {"agree": 1, "disagree": 0, "too_close_to_tell": 1}, "on_each_pair's_order": {"agree": 1, "disagree": 0}, "mean_difference": 0.0, "mean_absolute_difference_as_percent_of_the_mean_size": 42.1, "mean_absolute_difference_in_changes_between_members_as_percent_of_their_mean_size": 42.1}, "r²SCAN-D4 against ωB97M-V": {"on_each_member's_sign": {"agree": 1, "disagree": 0, "too_close_to_tell": 1}, "on_each_pair's_order": {"agree": 1, "disagree": 0}, "mean_difference": -0.05, "mean_absolute_difference_as_percent_of_the_mean_size": 15.8, "mean_absolute_difference_in_changes_between_members_as_percent_of_their_mean_size": 15.8}}}, {"quantity": "log₁₀ K of binding, with no outer waters", "methods_and_checks": ["Single points in def2-TZVPD and SMD water, with any CCSD(T) in a local approximation (DLPNO) and near its basis limit, on B3LYP-D4's structures and vibrations of the lowest forms that a learned potential proposed, at 25 °C. Each species' form was chosen by ωB97M-V, allowing for outer waters, and so needn't be its lowest without them, or in another method. Against 553 binding constants that were measured, or follow from measured constants, ωB97M-V's values with no outer waters were 9.3 powers of ten off on average (185% of their mean size), with a mean error of +9.3. The other methods' average misses were: PBE0-D3(BJ) 10.0, r²SCAN-D4 10.1, LC-ωPBE-D3(BJ) 10.4, CCSD(T) 9.1 (on 188). Between like-charged cases that differ only in the ion or the ligand, the 2741 changes were off by 121% of their measured mean size, and 93% of the 1754 of a power of ten or more had the right sign. Within one oxidation state, the 2708 changes were off by 120% of their measured mean size, and 93% of the 1736 of a power of ten or more had the right sign. The check of ωB97M-V, whose marks were 2 powers of ten, 50% and 85%, was missed."], "members": [{"member": "Cu", "note": "[Cu(C₂O₄)(H₂O)]⁻ + C₂O₄²⁻ ⇌ [Cu(C₂O₄)₂]³⁻ + H₂O.", "ωB97M-V": 2.5, "PBE0-D3(BJ)": 2.8, "r²SCAN-D4": 4.1, "LC-ωPBE-D3(BJ)": 2.6}, {"member": "Ag", "note": "[Ag(C₂O₄)(H₂O)₂]⁻ + C₂O₄²⁻ ⇌ [Ag(C₂O₄)₂]³⁻ + 2 H₂O.", "ωB97M-V": 3.5, "PBE0-D3(BJ)": 4.1, "r²SCAN-D4": 4.8, "LC-ωPBE-D3(BJ)": 3.9}], "agreement": {"margin": 0.5, "all methods": {"on_each_member's_sign": {"agree": 2, "disagree": 0}, "on_each_pair's_order": {"agree": 1, "disagree": 0}}, "PBE0-D3(BJ) against ωB97M-V": {"on_each_member's_sign": {"agree": 2, "disagree": 0}, "on_each_pair's_order": {"agree": 1, "disagree": 0}, "mean_difference": 0.45, "mean_absolute_difference_as_percent_of_the_mean_size": 15.0, "mean_absolute_difference_in_changes_between_members_as_percent_of_their_mean_size": 30.0}, "r²SCAN-D4 against ωB97M-V": {"on_each_member's_sign": {"agree": 2, "disagree": 0}, "on_each_pair's_order": {"agree": 1, "disagree": 0}, "mean_difference": 1.45, "mean_absolute_difference_as_percent_of_the_mean_size": 48.3, "mean_absolute_difference_in_changes_between_members_as_percent_of_their_mean_size": 30.0}, "LC-ωPBE-D3(BJ) against ωB97M-V": {"on_each_member's_sign": {"agree": 2, "disagree": 0}, "on_each_pair's_order": {"agree": 1, "disagree": 0}, "mean_difference": 0.25, "mean_absolute_difference_as_percent_of_the_mean_size": 8.3, "mean_absolute_difference_in_changes_between_members_as_percent_of_their_mean_size": 30.0}}}, {"quantity": "the product's shortest bond from the centre to that ligand, in Å", "methods_and_checks": ["B3LYP-D4 in C-PCM water, with no outer waters. Each species' form was chosen by ωB97M-V, allowing for outer waters, and so needn't be its lowest without them, or in another method."], "members": [{"member": "Cu", "note": "In [Cu(C₂O₄)₂]³⁻.", "B3LYP-D4": 1.914}, {"member": "Ag", "note": "In [Ag(C₂O₄)₂]³⁻.", "B3LYP-D4": 2.188}]}]}